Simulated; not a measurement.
{"formula": "Cs2LiSnBr5", "space_group": "Cmc2_1", "property": "relaxed structure and formation energy", "method": {"name": "r²SCAN+rVV10", "program": "dft"}, "notes": ["A learned potential took the relaxation's first steps, and DFT finished it. No distortion of lower symmetry was looked for, except any that an order of spins or orbitals brings, so the crystal may be unstable against one.", "The values with spin–orbit coupling rest on a further run, with no atom moved. All the others leave it out.", "The hull is built from a list of measured and predicted phases of these elements, in the same method. Most of those were relaxed by a learned potential and then loosely by DFT, which in a few left the potential's cell as it was.", "A label such as Cs1 counts that element's sites, in the structure's order.", "The formation energy is relative to bcc Cs, bcc Li, grey Sn and solid Br₂.", "Our list of phases has no other structure of this formula, so none was compared.", "The gap of a halide in r²SCAN+rVV10 is typically 25 to 35% too narrow, by our tests."], "structure": {"cell": {"a": 4.518, "b": 20.51, "c": 14.019}, "sites": [["Cs", "4a", 0, 0.1026, 0], ["Cs", "4a", 0, 0.1281, 0.3835], ["Li", "4a", 0, 0.4373, 0.2328], ["Sn", "4a", 0, 0.2108, 0.6705], ["Br", "4a", 0, 0.0593, 0.6428], ["Br", "4a", 0, 0.278, 0.031], ["Br", "4a", 0, 0.3126, 0.3128], ["Br", "4a", 0, 0.347, 0.6882], ["Br", "4a", 0, 0.4991, 0.3812]], "relaxed_in": "r²SCAN+rVV10", "before_relaxation": {"source": "a calculated one from the Alexandria database", "space_group": "Cmc2_1", "cell": {"a": 4.61, "b": 20.778, "c": 14.831}, "sites": [["Cs", "4a", 0, 0.1053, 0], ["Cs", "4a", 0, 0.1261, 0.3686], ["Li", "4a", 0, 0.4359, 0.2387], ["Sn", "4a", 0, 0.2061, 0.6609], ["Br", "4a", 0, 0.058, 0.6536], ["Br", "4a", 0, 0.2856, 0.0263], ["Br", "4a", 0, 0.3126, 0.2964], ["Br", "4a", 0, 0.3443, 0.6803], ["Br", "4a", 0, 0.4961, 0.3833]]}}, "values": {"formation_energy_eV_per_atom": -1.575, "energy_above_hull_meV_per_atom": 23, "cohesive_energy_eV_per_atom": 3.14, "band_gap_eV": 2.64, "gap_is_direct": false, "least_direct_gap_eV": 2.89, "density_g_per_cm3": 4.04, "volume_Å3_per_atom": 36.09, "magnetic_order": "none", "formation_energy_with_spin_orbit_eV_per_atom": -1.569, "band_gap_with_spin_orbit_eV": 2.58, "least_direct_gap_with_spin_orbit_eV": 2.82, "dimensions_of_bonding": 3, "is_polar": true, "nearest_neighbours_Å": {"Li–Br": 2.44, "Sn–Br": 2.8, "Cs–Br": 3.48}, "neighbours": {"Cs1": "8 Br (2 at 3.50, 3 at 3.62 and 3 at 3.88 Å)", "Cs2": "8 Br at 3.48 to 3.91 Å", "Li": "4 Br (1 at 2.44, 2 at 2.59 and 1 at 2.79 Å) [LiBr₄ tetrahedron, uneven bonds, angles 98 to 122°]", "Sn": "6 Br at 2.80 to 3.13 Å [SnBr₆ octahedron, uneven bonds, angles 83 to 98°]", "Br1": "2 Li at 2.59 Å (122° apart), 1 Sn at 3.13 Å and 2 Cs at 3.88 and 3.90 Å", "Br2": "2 Sn at 3.00 Å (98° apart) and 3 Cs at 3.62 Å", "Br3": "1 Li at 2.79 Å, 2 Sn at 3.05 Å and 3 Cs (2 at 3.88 and 1 at 3.91 Å)", "Br4": "1 Sn at 2.80 Å and 4 Cs (2 at 3.59 and 2 at 3.62 Å)", "Br5": "1 Li at 2.44 Å and 4 Cs (2 at 3.48 and 2 at 3.50 Å)"}, "shortest_distances_of_other_pairs_Å": {"Li–Sn": 3.88}, "lowest_mixture_of_other_formulas": [{"formula": "Cs4SnBr6", "space_group": "R-3c", "share_of_atoms": 0.524, "formation_energy_eV_per_atom": -1.741, "structure_is_by_analogy": true}, {"formula": "CsSn2Br5", "space_group": "I4/mcm", "share_of_atoms": 0.254, "formation_energy_eV_per_atom": -1.18, "structure_is_from": "the Materials Project"}, {"formula": "LiBr", "space_group": "Fm-3m", "share_of_atoms": 0.222, "formation_energy_eV_per_atom": -1.736, "structure_is_from": "the Materials Project"}], "energy_above_that_mixture_meV_per_atom": 23}, "notes_on_the_results": {"notes": ["Through its 4 Br, Li shares edges with 2 Sn, and corners with 2 Li (Li–Br–Li 122°). Through its 6 Br, Sn shares edges with 2 Li and 2 Sn. That count leaves out Cs.", "No moments survive from a start with parallel spins.", "The band gap is indirect, from a point near k = (0.3, 1, 0.08) to the zone-boundary point k = (0, 1, 0). The least direct gap lies at the zone-boundary point k = (0, 1, 0). Here k is in the reciprocal axes of the conventional cell."], "on_the_method": {"known_error": "On compounds with a large volume per atom in our tests, it missed measured formation enthalpies by 0.06 eV per atom and volumes by 1.7% on average. Its competing phases and elements may have used any of our builds. Put on one zero, their energies agreed within 0.13 meV per atom in nine of ten, but about one magnetic run in fifty ended in another state."}}, "run_times": {"relaxation_and_ground_state": ["The learned potential PET-MAD, first guess at the structure, which DFT may not use (18 atoms): 11 s on 4 vCPUs (AMD EPYC).", "r²SCAN+rVV10 single point, 2 runs (18 atoms): 24 s (10 k-points) and 76 s (20 k-points, spin-polarised) on 4 vCPUs (Intel Xeon).", "r²SCAN+rVV10 relaxation, 2 runs (18 atoms): 12 s (20 k-points, 8 steps) and 22 s (81 k-points, 2 steps) on 16 vCPUs.", "r²SCAN+rVV10 single point with band energies, 2 runs (18 atoms, 20 k-points, bands at 28 k-points): 7 to 9 s each on 16 vCPUs (AMD EPYC).", "r²SCAN+rVV10+SOC single point with band energies (18 atoms, 10 k-points, bands at 9 k-points): 40 s on 16 vCPUs (Intel Xeon).", "Together these used 31 vCPU-minutes."]}}